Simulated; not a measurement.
{"formula": "MnPd2", "space_group": "Pnma", "property": "phonon spectrum", "method": {"name": "harmonic phonons by finite displacements in r²SCAN", "program": "The DFT code for the forces and phonopy 4.13 for the interpolation, with our own scripts for the force constants and sums", "known_error": "In our tests on crystals that r²SCAN makes magnetic metals, the highest optical frequency at Γ, without any longitudinal shift, was typically 4% from the measured one and at worst 19% (12 crystals), but it gave a stable ferromagnet (hcp Co) a large imaginary mode in two programs."}, "notes": ["The force constants are from frozen waves at 10 distinct wavevectors, on a superlattice that is at least 10 Å across.", "The k-mesh stands for a supercell 46 Å across, and not the 48 or more that we aim at in a metal, to keep within our limits on one calculation's memory and time.", "The electrons are smeared by 0.15 eV, which weakens any anomaly that comes from the Fermi surface.", "The sums over the modes are given whether or not the crystal survives to each temperature, and leave out anharmonicity, thermal expansion, the electrons' part and the spins' part.", "The k-points can move a metal's low modes far: in our tests a denser mesh raised one by half in one metal, and made a large imaginary one real in another.", "An instability that the Fermi surface causes between the calculated wavevectors could be missed, as could a weak one to a uniform strain.", "The Debye temperature is that of a Debye spectrum with the same mean frequency, and can lie far from the usual one, which rests on the sound waves.", "The dispersion's lines are in the reciprocal axes of the conventional cell, and run from Γ up to the wave that doubles the primitive cell. A point with * is interpolated, which is least sure for the lowest branches, and can make a real mode imaginary.", "Wavevectors q are in the reciprocal axes of the conventional cell.", "The remaining notes are on the crystal's structure and ground state.", "r²SCAN can give a metal moments that are too large, or that the real one lacks, and can choose the wrong order.", "r²SCAN's large moments on Mn made several metals' volumes over 5% too large in our tests."], "structure": {"cell": {"a": 5.465, "b": 4.004, "c": 8.144}, "sites": [["Mn", "4c", 0.1465, 0.25, 0.0932], ["Pd", "4c", 0.0956, 0.25, 0.7617], ["Pd", "4c", 0.1428, 0.25, 0.4237]], "relaxed_in": "r²SCAN", "starting_structure": "a calculated one from the Materials Project"}, "values": {"has_imaginary_modes": false, "highest_frequency_cm-1": 227, "optical_frequencies_at_gamma_cm-1": [62, 79, 88, 99, 102, 110, 124, 125, 128, 134, 135, 141, 144, 148, 150, 153, 154, 162, 162, 176, 176, 177, 185, 187, 197, 198, 200, 204, 208, 215, 217, 218, 218], "frequencies_at_zone_boundary_cm-1": {"q = (0, 0, 1/2)": [37, 37, 57, 57, 90, 90, 101, 101, 119, 119, 127, 127, 133, 133, 143, 143, 144, 144, 153, 153, 154, 154, 172, 172, 185, 185, 191, 191, 200, 200, 211, 211, 212, 212, 221, 221], "q = (1/2, 0, 0)": [53, 53, 83, 83, 107, 107, 108, 108, 119, 119, 130, 130, 132, 132, 142, 142, 152, 152, 162, 162, 172, 172, 175, 175, 182, 182, 190, 190, 193, 193, 205, 205, 206, 206, 216, 216], "q = (0, 1/2, 0)": [74, 74, 86, 86, 97, 97, 97, 97, 104, 104, 108, 108, 112, 112, 121, 121, 140, 140, 144, 144, 167, 167, 173, 173, 183, 183, 199, 199, 204, 204, 214, 214, 221, 221, 225, 225], "q = (0, 1/2, 1/2)": [79, 79, 94, 94, 95, 95, 99, 99, 104, 104, 108, 108, 118, 118, 132, 132, 134, 134, 142, 142, 155, 155, 173, 173, 187, 187, 190, 190, 208, 208, 214, 214, 220, 220, 227, 227], "q = (1/2, 0, 1/2)": [83, 83, 91, 91, 94, 94, 102, 102, 125, 125, 126, 126, 142, 142, 144, 144, 148, 148, 159, 159, 166, 166, 166, 166, 182, 182, 191, 191, 194, 194, 204, 204, 210, 210, 218, 218], "q = (1/2, 1/2, 1/2)": [86, 86, 86, 86, 109, 109, 109, 109, 120, 120, 120, 120, 130, 130, 130, 130, 149, 149, 149, 149, 163, 163, 163, 163, 190, 190, 190, 190, 206, 206, 206, 206, 215, 215, 215, 215], "q = (1/2, 1/2, 0)": [90, 90, 90, 90, 97, 97, 97, 97, 116, 116, 116, 116, 133, 133, 133, 133, 146, 146, 146, 146, 174, 174, 174, 174, 190, 190, 190, 190, 206, 206, 206, 206, 213, 213, 213, 213]}, "dispersion_cm-1": {"(ζ, 0, 0)": {"ζ = 0": [0, 0, 0, 62, 79, 88, 99, 102, 110, 124, 125, 128, 134, 135, 141, 144, 148, 150, 153, 154, 162, 162, 176, 176, 177, 185, 187, 197, 198, 200, 204, 208, 215, 217, 218, 218], "ζ = 1/4*": [27, 43, 73, 76, 90, 94, 103, 107, 109, 117, 130, 130, 132, 133, 138, 138, 151, 152, 162, 163, 163, 169, 173, 175, 177, 187, 188, 192, 195, 198, 202, 207, 212, 214, 215, 217], "ζ = 1/2": [53, 53, 83, 83, 107, 107, 108, 108, 119, 119, 130, 130, 132, 132, 142, 142, 152, 152, 162, 162, 172, 172, 175, 175, 182, 182, 190, 190, 193, 193, 205, 205, 206, 206, 216, 216]}, "(0, ζ, 0)": {"ζ = 0": [0, 0, 0, 62, 79, 88, 99, 102, 110, 124, 125, 128, 134, 135, 141, 144, 148, 150, 153, 154, 162, 162, 176, 176, 177, 185, 187, 197, 198, 200, 204, 208, 215, 217, 218, 218], "ζ = 1/4*": [57, 57, 67, 77, 81, 89, 93, 97, 98, 110, 119, 123, 123, 124, 134, 134, 145, 147, 152, 154, 156, 161, 170, 176, 184, 185, 200, 201, 203, 205, 209, 214, 215, 217, 218, 221], "ζ = 1/2": [74, 74, 86, 86, 97, 97, 97, 97, 104, 104, 108, 108, 112, 112, 121, 121, 140, 140, 144, 144, 167, 167, 173, 173, 183, 183, 199, 199, 204, 204, 214, 214, 221, 221, 225, 225]}, "(0, 0, ζ)": {"ζ = 0": [0, 0, 0, 62, 79, 88, 99, 102, 110, 124, 125, 128, 134, 135, 141, 144, 148, 150, 153, 154, 162, 162, 176, 176, 177, 185, 187, 197, 198, 200, 204, 208, 215, 217, 218, 218], "ζ = 1/4*": [19, 29, 50, 54, 83, 86, 92, 107, 117, 124, 126, 129, 135, 135, 140, 142, 147, 147, 149, 151, 159, 160, 171, 175, 185, 186, 186, 194, 198, 201, 207, 209, 214, 217, 218, 221], "ζ = 1/2": [37, 37, 57, 57, 90, 90, 101, 101, 119, 119, 127, 127, 133, 133, 143, 143, 144, 144, 153, 153, 154, 154, 172, 172, 185, 185, 191, 191, 200, 200, 211, 211, 212, 212, 221, 221]}}, "density_of_states": {"bin_width_cm-1": 20, "percent_of_modes": [0, 0, 2, 5, 9, 12, 15, 13, 10, 11, 20, 2]}, "mean_frequency_cm-1": 150, "mean_frequency_by_element_cm-1": {"Mn": 175, "Pd": 137}, "debye_temperature_of_the_mean_frequency_K": 288, "widest_gap_cm-1": 0, "zero_point_energy_meV_per_atom": 27.9, "vibrational_free_energy_meV_per_atom": {"50 K": 27, "100 K": 24, "200 K": 4, "298 K": -28, "600 K": -167, "1000 K": -411}, "vibrational_entropy_J_per_K_mol_atoms": {"50 K": 3.2, "100 K": 11.8, "200 K": 25.8, "298 K": 35.1, "600 K": 52.1, "1000 K": 64.7}, "isochoric_heat_capacity_J_per_K_mol_atoms": {"50 K": 7.6, "100 K": 17.1, "200 K": 22.5, "298 K": 23.8, "600 K": 24.7, "1000 K": 24.8}, "isochoric_specific_heat_at_298_K_J_per_g_K": 0.267, "mean_on_site_force_constant_N_per_m": {"Mn": 105, "Pd": 131}, "rms_displacement_along_one_axis_at_298_K_Å": {"Mn": 0.081, "Pd": 0.076}, "rms_displacement_along_one_axis_at_0_K_Å": {"Mn": 0.044, "Pd": 0.036}, "rms_displacement_by_axis_at_298_K_Å": {"Mn": {"a": 0.082, "b": 0.081, "c": 0.08}, "Pd": {"a": 0.076, "b": 0.075, "c": 0.077}}}, "ground_state": {"method": "r²SCAN", "program": "dft", "energy_above_hull_meV_per_atom": 0, "magnetic_order": "antiferromagnetic"}, "notes_on_the_results": {"notes": ["The zone's boundary is listed only where a wave doubles the cell. The softest mode there has 81% of its kinetic energy on Pd and 19% on Mn, and moves the atoms mostly along a.", "The spectrum has no gap wider than 6 cm⁻¹.", "The forces are those of its calculated antiferromagnetic order at 0 K."]}, "run_times": {"this_property": ["r²SCAN single point, 69 runs (spin-polarised): from 44 s (12 atoms, 384 k-points) to 14 min (48 atoms, 96 k-points) on 16 vCPUs, summing to 4.6 h.", "phonopy, phonon spectrum and thermal properties from given force constants (12 atoms): 2 s on 4 vCPUs (Intel Xeon).", "phonopy, phonon density of states from given force constants (12 atoms): 2 s on 4 vCPUs (Intel Xeon).", "phonopy, phonon dispersion from given force constants (12 atoms): 1 s on 4 vCPUs (Intel Xeon).", "Together these used 73 vCPU-hours."]}}